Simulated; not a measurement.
{"material": "amorphous Si₅₉Zn₂₃Y₁₁Na₇ oxide", "nominal_atomic_percent": {"Na": 2.68, "O": 61.69, "Si": 22.61, "Y": 4.21, "Zn": 8.81}, "how_its_cells_were_made": "The learned potential PET-MAD-S 1.6 cooled 6 melts of about 100 atoms (starting temperature 3800 to 4400 K) at 85 to 97 K/ps, with its pressure corrected to DFT's, to 45% of their starting temperature, and then to 300 K in a few ps. VASP, in r²SCAN+rVV10 without spin, then relaxed each glass's atoms and volume at 0 K. Springs kept the hot anions from pairing. So fast a quench leaves more disorder than a real glass has, and the composition may really crystallise or unmix.", "cell": "Number 4 of 6. One cell's values scatter about the glass's.", "atoms_in_the_cell": {"Na": 3, "O": 61, "Si": 22, "Y": 5, "Zn": 8}, "structure": {"method": "A learned potential's quench, last relaxed in r²SCAN+rVV10 by our DFT code.", "cubic_cell_side_angstrom": 11.041, "positions_angstrom": {"Na": [[9.95, 2.4, 10.87], [0.01, 8.57, 2.55], [11.04, 5.7, 10.92]], "O": [[6.69, 6.05, 5.37], [3.4, 10.71, 1.53], [10.39, 2.97, 2.2], [3.88, 7.21, 5.77], [3.18, 7.49, 8.42], [7.84, 5.39, 7.67], [9.27, 7.09, 8.73], [7.16, 0.21, 0.71], [6.99, 10.56, 7.05], [5.53, 2.3, 0.98], [9.3, 9.7, 3.74], [7.01, 8.49, 4.11], [9.16, 8.03, 5.82], [1.35, 2.36, 3.81], [6.74, 2.47, 5.02], [9.83, 7.64, 0.74], [8.09, 2.51, 7.34], [7.51, 8.85, 10.58], [9.3, 4.55, 9.67], [1.67, 5.3, 1.83], [10.89, 0.44, 2.96], [9.2, 7.23, 3.32], [6.44, 4.49, 3.16], [0.77, 7.53, 9.65], [6.0, 10.86, 9.44], [1.57, 0.39, 9.39], [2.45, 4.69, 4.37], [3.35, 10.8, 4.35], [7.3, 7.07, 1.55], [10.62, 4.91, 6.93], [11.01, 5.08, 3.77], [0.49, 9.97, 5.04], [1.14, 1.69, 1.05], [5.83, 4.04, 6.85], [2.78, 6.35, 10.81], [4.19, 10.72, 7.47], [4.27, 8.85, 3.05], [3.11, 5.15, 7.35], [1.54, 7.2, 3.69], [10.46, 1.84, 8.54], [3.75, 1.86, 10.07], [7.49, 2.07, 2.59], [5.34, 3.8, 9.66], [5.59, 0.26, 2.82], [2.01, 9.27, 6.9], [10.55, 9.87, 7.7], [2.76, 9.05, 10.36], [3.1, 2.6, 5.87], [8.74, 10.79, 9.65], [9.3, 5.23, 1.73], [4.19, 5.95, 2.19], [3.65, 3.99, 0.64], [5.62, 1.67, 7.39], [7.22, 6.26, 10.16], [3.88, 2.63, 3.34], [9.7, 0.73, 5.45], [5.18, 7.77, 0.13], [5.41, 6.42, 7.73], [1.23, 0.7, 6.88], [1.75, 2.92, 8.28], [8.77, 3.86, 4.06]], "Si": [[0.53, 1.86, 2.5], [8.4, 5.79, 9.17], [2.73, 3.05, 4.34], [5.73, 0.05, 7.82], [6.45, 5.58, 6.84], [2.35, 7.57, 9.81], [8.56, 8.36, 4.37], [1.45, 5.61, 3.45], [8.91, 6.83, 1.79], [7.31, 3.26, 3.72], [3.13, 5.48, 1.08], [9.86, 4.3, 2.97], [4.18, 10.52, 2.97], [6.69, 2.67, 6.61], [7.32, 10.47, 10.34], [6.42, 1.18, 1.78], [0.7, 10.16, 6.67], [4.65, 2.97, 10.82], [0.99, 1.5, 8.35], [6.72, 7.49, 0.05], [10.27, 10.84, 4.32], [3.86, 6.6, 7.26]], "Y": [[2.67, 8.65, 4.81], [8.93, 0.4, 7.43], [3.98, 3.2, 8.05], [10.01, 8.76, 9.73], [5.74, 6.9, 3.65]], "Zn": [[4.79, 3.98, 2.49], [9.68, 6.53, 6.7], [9.64, 3.58, 7.93], [2.52, 0.83, 0.12], [3.25, 0.69, 6.01], [4.03, 9.02, 0.82], [2.82, 10.01, 8.64], [1.35, 4.55, 7.13]]}}, "density": {"method": "The volume that VASP's r²SCAN+rVV10 gave after the learned potential's quench.", "known_error": "It was 4% from the measured density (root mean square) in 45 oxide glasses and dense films.", "g_per_cm3": 3.25}, "thermal_conductivity": {"method": "Calculated by the harmonic theory of Allen and Feldman, in r²SCAN+rVV10 without spin, by our plane-wave PAW DFT code. That relaxed the cell's atoms again at its volume, to 0.003 eV/Å, and found its force constants by perturbation theory, at 500 eV and Γ. They were interpolated to 4×4×4 wavevectors, with the long-ranged forces of the Born charges. A mode's diffusivity sums its couplings to the others by the heat flux, and we gave that sum's delta function a Gaussian's standard deviation of 1.3 meV, which is four spacings of the lower half of the modes. The modes have Bose–Einstein statistics, and the structure is frozen at every temperature. Anharmonicity, the long free paths of sound waves, any electrons' heat and a film's interfaces are left out.", "known_error": "It usually reads low, and it failed its check on films. For about 55 bulk oxide glasses at room temperature, it gave a median 0.8 of the measured value, and 0.65 to 1.1 for eight in ten. About a quarter of those were measured as diffusivities, which we multiplied by our own heat capacities. For 19 oxide and nitride films the median was 0.8 too, but that range was 0.5 to 1.6, and it predicted the changes between one laboratory's films no better than assuming none. In–Zn and In–Ga–Zn oxides read 0.45 to 0.75, and no oxide of Hf or Zr could be checked. Other temperatures are nearly unchecked, and the cold values can be much lower still, as Si₃N₄'s was at 100 K.", "at_300_k_w_per_m_k": 0.681, "along_x_y_and_z_at_300_k_w_per_m_k": [0.672, 0.71, 0.662], "by_temperature_w_per_m_k": {"100 K": 0.387, "150 K": 0.505, "200 K": 0.583, "250 K": 0.639, "300 K": 0.681, "400 K": 0.74, "500 K": 0.778, "600 K": 0.804}}, "dielectric_response": {"method": "Perturbation theory in r²SCAN+rVV10 by our DFT code, on a shifted 2×2×2 mesh, with the ions' part from the harmonic modes at Γ. One soft mode can dominate that part in a cell.", "known_error": "These weren't themselves checked against measurements. In 356 oxide cells both constants were a median 2% above those of a method in VASP, whose static constant erred by about 25% against measured oxides. That one was 1.6 to 1.8 times too high for five of nine films with much La or Zr, and only 0.4 to 0.6 of the four highest measured constants, those of Nb₂O₅, SrTa₂O₆, LaLuO₃ and a bismuth borate.", "electronic_dielectric_constant": 2.65, "static_dielectric_constant": 7.44, "mean_born_charges_e": {"Na": 1.13, "O": -1.76, "Si": 3.2, "Y": 3.56, "Zn": 2.0}}, "run_times": ["r²SCAN+rVV10 relaxation, perturbation theory with a field and Allen–Feldman sums in our DFT code (99 atoms): 455 s on 16 vCPUs (AMD EPYC)."]}